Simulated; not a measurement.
{"formula": "LaVN3", "space_group": "P1", "property": "elastic stiffness", "method": {"name": "r²SCAN, from the stresses under strains of about 1% with the atoms relaxed, at 0 K", "program": "dft", "known_error": "In our tests of r²SCAN on semiconductors and insulators without moments, the bulk modulus was typically 6% from the measured one (167 crystals), and the shear modulus 4%, mostly too high (57)."}, "notes": ["The constants are the independent ones, in Voigt's notation, with x along a and y in the plane of a and b.", "The first three moduli are a polycrystal's, as Hill's means of Reuss's and Voigt's bounds, and they give the sound speeds and the Debye temperature. The hydrostatic bulk modulus is a single crystal's, in the limit of zero pressure. The minimum conductivity is Cahill's estimate of what vibrations alone would carry in the same solid fully disordered, at high temperature, and isn't the crystal's.", "An elastically stable crystal can still have unstable vibrations."], "structure": {"cell": {"a": 3.616, "b": 5.977, "c": 6.25, "alpha": 106.29, "beta": 96, "gamma": 91}, "sites": [["La", "1a", 0, 0, 0], ["La", "1a", 0.0647, 0.5448, 0.4575], ["V", "1a", 0.5254, 0.5002, 0.9764], ["V", "1a", 0.5897, 0.0312, 0.479], ["N", "1a", -0.0029, 0.4365, 0.036], ["N", "1a", 0.1209, 0.048, 0.6126], ["N", "1a", 0.4158, 0.1611, 0.7761], ["N", "1a", 0.5198, 0.6774, 0.8028], ["N", "1a", 0.5505, 0.7415, 0.2881], ["N", "1a", 0.5533, 0.2165, 0.3125]], "relaxed_in": "r²SCAN", "starting_structure": "a calculated one from the Materials Project"}, "values": {"bulk_modulus_GPa": 130, "shear_modulus_GPa": 69.3, "young_modulus_GPa": 177, "poisson_ratio": 0.27, "elastically_stable": true, "elastic_constants_GPa": {"C11": 279, "C12": 106, "C13": 87.9, "C22": 216, "C23": 76.8, "C33": 266, "C44": 49.7, "C55": 91.2, "C66": 80.9, "C14": 7.5, "C15": 20.1, "C16": 8.3, "C24": 42.8, "C25": 4.4, "C26": 18.4, "C34": 32.3, "C35": 35.4, "C36": -8.8, "C45": -8.0, "C46": 2.0, "C56": 15.4}, "density_g_per_cm3": 5.98, "hydrostatic_bulk_modulus_GPa": 116, "bulk_modulus_bounds_GPa": [116, 145], "shear_modulus_bounds_GPa": [61.6, 77.0], "universal_anisotropy_index": 1.5, "bulk_over_shear_modulus": 1.88, "young_moduli_along_x_y_z_GPa": [208, 139, 200], "linear_compressibilities_along_x_y_z_per_TPa": [1.35, 4.12, 3.16], "longitudinal_sound_speed_km_per_s": 6.1, "transverse_sound_speed_km_per_s": 3.41, "mean_sound_speed_km_per_s": 3.79, "debye_temperature_K": 482, "minimum_lattice_thermal_conductivity_W_per_m_K": 1.3}, "ground_state": {"method": "r²SCAN", "program": "dft", "energy_above_hull_meV_per_atom": 52, "magnetic_order": "none"}, "notes_on_the_results": {"notes": ["The remaining notes are on the crystal's structure and ground state.", "At its size, the gap in r²SCAN is typically 20 to 40% too narrow, by our tests, and can be under half the real one."]}, "run_times": {"this_property": ["r²SCAN relaxation in a fixed cell for the elastic constants, 13 runs (10 atoms, 420 k-points): from 30 s (4 steps) to 60 s (7 steps) on 16 vCPUs (AMD EPYC), summing to 11 min."]}}